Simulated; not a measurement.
{"formula": "YbMgSn", "space_group": "P-62m", "property": "electric field gradients and quadrupole couplings", "method": {"name": "r²SCAN", "program": "dft", "known_error": "In our tests on 74 crystals, 83 quadrupole couplings of various elements lay typically 10% from the measured ones, and within 25% four times in five, though small ones can be far off."}, "notes": ["The gradients are for atoms at rest. Vzz is the tensor's principal value of largest size. A coupling is the size of eQVzz/h, for the isotope's tabulated quadrupole moment Q (Stone, IAEA, INDC(NDS)-0833, 2021). A site's number counts its element's sites in the structure's order.", "Spin–orbit coupling is left out, which can move the gradients at and beside Yb and Sn. In our tests it moved some heavy elements' by next to nothing, and Bi's in Bi₂Se₃ by over half.", "The remaining notes are on the crystal's structure and ground state.", "r²SCAN binds trivalent Yb too weakly, by about 0.6 eV for each Yb atom beyond its usual error, and divalent YbCl₂ by 0.4, in our tests against measurement. It also puts Yb's filled 4f levels too high, which narrows the gap of a compound of divalent Yb or closes it."], "caution": "Some of these results are doubtful; see the notes after them.", "values": {"sites": {"Yb": {"Vzz_1e21_V_per_m2": null}, "Mg": {"Vzz_1e21_V_per_m2": 0.52, "asymmetry": 0.73, "Vzz_axis": "along c", "isotope": "25Mg", "quadrupole_coupling_size_MHz": 2.52, "highest_NQR_line_MHz": 0.699}, "Sn1": {"Vzz_1e21_V_per_m2": 3.54, "asymmetry": 0.0}, "Sn2": {"Vzz_1e21_V_per_m2": -9.77, "asymmetry": 0.0}}}, "structure": {"cell": {"a": 7.587, "c": 4.664}, "sites": [["Yb", "3f", 0.4259, 0, 0], ["Mg", "3g", 0.754, 0, 0.5], ["Sn", "1a", 0, 0, 0], ["Sn", "2d", "1/3", "2/3", 0.5]], "relaxed_in": "r²SCAN", "starting_structure": "a calculated one from the Materials Project"}, "ground_state": {"method": "r²SCAN", "program": "dft", "energy_above_hull_meV_per_atom": 0, "magnetic_order": "none"}, "notes_on_the_results": {"notes": ["In 10²¹ V/m², Vzz comes out as +10.1 (asymmetry 0.52) at Yb. That isn't given as a value, since the f shell may be partly filled, and this calculation can't be relied on for which of its orbitals are filled.", "At Sn1 and Sn2, a coarser mesh of k-points may change the gradient by up to a quarter, or by 0.04 × 10²¹ V/m² where it is small.", "The remaining notes are on the crystal's structure and ground state.", "Learned potentials relaxed some other structures of this formula and put them higher, and DFT didn't calculate them, so one may still be lower.", "The ground state's bands, in r²SCAN, touch or overlap only slightly, and that functional can close a real gap.", "Spin–orbit coupling takes the ground state's density of states at the Fermi level from 0.16 to 2.01 per eV per atom. So large a change may come from a sharp peak, and is then unreliable."]}, "run_times": {"this_property": ["r²SCAN single point with electric field gradients (9 atoms, 2,178 k-points): 37 s on 16 vCPUs (AMD EPYC).", "r²SCAN single point with electric field gradients (9 atoms, 1,134 k-points): 70 s on 4 vCPUs (AMD EPYC).", "Together these used 15 vCPU-minutes."]}}